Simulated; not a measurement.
{"title": "A matched pair for the selective deposition of Al₂O₃: AlCl₃, with SiMe₃(NMe₂) as the inhibitor, on W(110) and on SiO₂", "precursor": "AlCl₃ [aluminium trichloride]", "inhibitor": "SiMe₃(NMe₂) [(dimethylamino)trimethylsilane]", "co-reactant": "H₂O [water]", "series": ["Selective deposition: AlCl₃ [aluminium trichloride], after SiMe₃(NMe₂) [(dimethylamino)trimethylsilane], on two surfaces. The first is each member in turn, and the second is amorphous SiO₂ with 4.1 OH per nm²", "Selective deposition: each precursor, after SiMe₃(NMe₂) [(dimethylamino)trimethylsilane], on two surfaces. The first is bare W(110), and the second is amorphous SiO₂ with 4.1 OH per nm²"], "method": "Plane-wave PAW DFT, on periodic slabs. Learned potentials quenched any glass and proposed the poses and paths, and r²SCAN+rVV10 refined the lowest, so it gives the structures, bond lengths and charges. The other functionals' energies are single points on those structures, with hybrids only where the slab has a gap. A lower pose or path may exist, and only a few sorts of first reaction were searched. On a layer those were up to three sorts at what is left of the surface, and one attack on the inhibitor.", "known_errors": "Such calculations failed our test of whether they predict a measured selectivity. A kinetic rule, which we fixed beforehand, turned their energies into a call of growth on one surface, on the other, or with no selectivity. It was right for 22 of 50 published cases (44%), where always saying “no selectivity” is right for 25. Of the 25 selective cases it got 6 and had 3 backwards, and it called 9 of the other 25 selective. Where all the functionals agreed it was right for 19 of 38. On 24 further cases it got 11, as does that same guess. This tests the slabs, the energies and that rule together, and says nothing of any one energy's accuracy. The simpler comparisons of rates that are given here weren't tested themselves, and neither they nor the methods' agreement should be read as a forecast of whether or where a film grows. Each surface is one small, ideal patch, which is taken to stay as it is. A rate is that of the most reactive site that was found, however scarce, so a face with few such sites can seem as reactive as one with many. Steps, grain boundaries, dirt, later reactions, the precursor's decomposition in the gas and the growth of nuclei are left out, so a ratio of first steps' rates isn't a film's selectivity. This method's transition states missed our check against measurements: r²SCAN+rVV10 put 18 of 19, mostly of small molecules on silicon and metals, lower against the gas than experiments do, and was off by 0.38 eV on average (76% of their mean size, or 3.7 decades in a rate at 250 °C), and rev-vdW-DF2 by 0.30 eV (59%). A second check judged r²SCAN+rVV10's mean errors by pass marks that we fixed beforehand. Its measurements are mostly of small molecules, and its desorptions mostly of weakly bound ones, near 200 K. The 55 free-energy barriers to desorption from metals were 22% off, mostly too high, which passes, but is no better than guessing one value for all (rev-vdW-DF2 was 30% off, mostly too low, and misses). Without Au and Ag r²SCAN+rVV10's error is 32%, which would miss. The 31 on bare oxides and graphite were 18% off, which passes (rev-vdW-DF2 was 29% off, and misses). The 20 prefactors of desorption were 1.5 decades off, mostly too high, which only just passes, but is no better than guessing one value for all. The 16 free-energy barriers to a first reaction on metals were 26% off, mostly too low, which misses (rev-vdW-DF2 was 26% off, mostly too low, and misses). The 14 free-energy barriers to a layer's decomposition on metals were 51% off, mostly too high, which misses, and is no better than guessing one value for all (rev-vdW-DF2 was 50% off, and misses). The worst was four times too high, in a perfect layer that left its fragments no free site, and 3 more layers gave no value. The 10 chances that a precursor reacts at a collision were 4.2 decades off, too high in 8, which misses, and is no better than guessing one value for all (rev-vdW-DF2 was 4.0 decades off, too high in 8, and misses). About half of those references are our estimates from the dose that saturates a face, whereas the calculation is for its best site. The 12 chances that H₂ or CH₄ reacts at a collision with a metal were 1.6 decades off, too high in 12, which passes (rev-vdW-DF2 was 1.0 decades off, too high in 10, and passes). The 43 full layers' densities were 27% off, which misses. On metals the outcome was right for 42 of 43 molecules that react on heating, and 18 of 27 that leave whole, which misses. Another 5 of its slowest cases hadn't ended. No rate was checked for a precursor of Mo, Ru or Hf, on a native oxide, or for any precursor on a layer. The SiO₂ slab isn't in its lowest form. The values here count from the slab as it was prepared, unless they say otherwise.", "definitions": "Energies are electronic ones, in eV, with no zero-point term. A binding energy, a top and a reaction energy count from the surface and the molecule apart, and are negative where they lie lower. A reaction's top is its highest saddle, or what stands in for one, and its products may lie higher still. Its barrier is that top above the whole molecule's bound state, as it's given. No barrier was searched between that state and the gas or a path's start, so the desorption barrier is taken as the binding's size. A reaction's values are those of the site where its path was followed, and its product may lie lower at another. A table of the fastest reaction's rates takes each method's own fastest at each temperature. But on a layer each reaction's way in from the gas was followed too, and gives the top where it's the harder step. A layer's loss counts from the intact layer, with any co-reactant apart. It's that of one of the better-held molecules, so a weaker one may go sooner, and the last ones later. A method that has no value for it is given r²SCAN+rVV10's in the fates. Those and the uptakes are a freshly dosed layer's, before any co-reactant. A star marks what is bound to the surface, and ·H a molecule or ligand that has taken up a hydrogen.", "rates": {"about": "Rates are by transition-state theory, from each named method's energies on r²SCAN+rVV10's structures, with a value for each temperature. The spread is the range of the methods' logarithms. rev-vdW-DF2 and optB88-vdW are close kin, so their agreement shows little. Gases are ideal, with their translation, rigid rotation, symmetry number and spin. Calculated vibrations are r²SCAN+rVV10's harmonic ones, of the whole molecule and of the surface's light atoms that it engages. A small imaginary one counts as real, and any under 50 cm⁻¹ is raised to that. Vibrations from the clean face are r²SCAN+rVV10's harmonic ones for the same sort of state without the inhibitor, so they leave out any entropy that crowding takes. Estimated vibrations come from a rule of ours, which turns a gas's rigid motions into soft vibrations and is fitted to calculated ones, so their prefactors are only typical ones. On 919 calculated states, most of them outside that fit, it misses the free energy's thermal part by 12% on average (about 13-fold in a rate at 280 °C), and by far more with bulky ligands, so it's shifted to match a like calculated state where there is one. Every site is taken to cover 0.2 nm², to match the calculated one, to ignore its neighbours and to trap each molecule that strikes it while it's empty. Desorption follows from that by detailed balance. “At once” marks a constant over kT/h, about 10¹³ s⁻¹, where this theory fails and no spread is given. A reaction's rate is how fast an unreacted site is converted for good, if that were its only reaction. A product can fall back until its by-product leaves, or until a further step uses it up, which is assumed to take a second. Only the time that a site spends unreacted is counted, so a rate can exceed that step's. A reaction with no barrier, whose product lies below the bound molecule, is taken straight from the gas, with no wait as that molecule, so its rate is an upper limit. A layer's group that leaves as a molecule counts as lost only once it's in the gas. An H atom that splits off an arriving molecule on a metal is assumed not to return. The rate includes the wait for a molecule, so it can't exceed the collisions, and methods that all reach that limit may still differ on the barrier. Tunnelling, other conformers and a weakly bound molecule's free gliding are left out, so the spread isn't the whole error. These are single steps on an ideal face, and not rates of growth.", "celsius": [150, 250, 350], "pressures_Pa": {"precursor": 10, "inhibitor": 100, "co-reactant": 100}}, "surfaces": {"W(110)": {"is": "bare W(110)", "work_function_eV": {"r²SCAN+rVV10": 4.99}}, "SiO₂": {"is": "amorphous SiO₂ with 4.1 OH per nm²", "note": "This is one patch of 1.5 nm² of one glass, whose sites differ from each other and from other patches'. It has strained small rings, and hollows about 5 Å deep.", "its_form_here": "These are the values of another form of the surface, 0.02 eV below the prepared one in r²SCAN+rVV10, to which it relaxed once a molecule was taken off.", "slab's_band_edges_from_the_vacuum_eV": {"r²SCAN+rVV10": {"highest_filled": -7.92, "lowest_empty": -1.73}, "HSE06-D3(BJ)": {"highest_filled": -8.86, "lowest_empty": -1.54}}}}, "precursor_on_the_clean_surfaces": {"W(110)": {"cell": "1.13 nm², 64 atoms before the gas, 3×3 k-points and 510 eV", "whole_molecule": {"held_by": "3 bonds between its Al and the face's W and 2 bonds between its Cl and the face's W", "shortest_distances_Å": {"its Al to the face's W": 2.7, "its Cl to the face's W": 2.57}, "its_most_stretched_bond": "Al–Cl, by 10%", "bader_charge_of_the_bound_molecule_e": -0.32, "binding_energy_eV": {"r²SCAN+rVV10": -2.72, "rev-vdW-DF2": -2.43, "optB88-vdW": -2.4, "spread": "0.32 eV (12%)"}, "vibrations": "calculated", "desorption": {"log10_prefactor_per_second_at_250_C": 16.5, "log10_rate_constant_per_second": {"r²SCAN+rVV10": [-14.6, -8.7, -4.7], "rev-vdW-DF2": [-11.2, -5.9, -2.3], "optB88-vdW": [-10.8, -5.6, -2.1], "spread": [3.8, 3.1, 2.6]}}}, "fastest_reaction_by_r²SCAN+rVV10_at_250_C": {"equation": "AlCl₃ → AlCl₂* + Cl*", "doubts": ["Some of these results are doubtful; see the notes after them."], "sort": "scission of its Al–Cl bond", "bader_charge_of_the_gas's_atoms_at_its_end_e": -0.61, "reaction_energy_eV": {"r²SCAN+rVV10": -3.17, "rev-vdW-DF2": -2.81, "optB88-vdW": -2.68, "spread": "0.49 eV (15%)"}, "vibrations": "calculated", "notes_on_the_results": {"doubts": ["No barrier was found on the path to its product, so its rate is an upper limit.", "Its reaction energy is that of a lower form of the product, to which no way was calculated."]}}, "log10_rate_of_the_fastest_reaction_per_site_per_second": {"r²SCAN+rVV10": [4.3, 4.3, 4.3], "rev-vdW-DF2": [4.3, 4.3, 4.3], "optB88-vdW": [4.3, 4.3, 4.3], "spread": [0.0, 0.0, 0.0]}}, "SiO₂": {"cell": "1.45 nm², 101 atoms before the gas, 1×1 k-points and 540 eV", "whole_molecule": {"held_by": "1 bond between its Al and the face's O and 1 hydrogen bond between its Cl and the face's H", "shortest_distances_Å": {"its Al to the face's O": 1.85, "its Cl to the face's H": 2.28}, "its_most_stretched_bond": "Al–Cl, by 4%", "bader_charge_of_the_bound_molecule_e": 0.02, "binding_energy_eV": {"r²SCAN+rVV10": -1.88, "rev-vdW-DF2": -1.67, "optB88-vdW": -1.81, "HSE06-D3(BJ)": -1.91, "ωB97M-V": -1.79, "spread": "0.24 eV (13%)"}, "vibrations": "calculated", "desorption": {"log10_prefactor_per_second_at_250_C": 17.2, "log10_rate_constant_per_second": {"r²SCAN+rVV10": [-4.3, -0.2, 2.6], "rev-vdW-DF2": [-1.8, 1.8, 4.3], "optB88-vdW": [-3.5, 0.5, 3.1], "HSE06-D3(BJ)": [-4.7, -0.5, 2.3], "ωB97M-V": [-3.3, 0.7, 3.3], "spread": [2.9, 2.3, 2.0]}}}, "fastest_reaction_by_r²SCAN+rVV10_at_250_C": {"equation": "O–H* + AlCl₃ → O–AlCl₂* + HCl", "sort": "exchange of its Cl with the face's O–H", "lengths_at_its_top_Å": {"O–H, parting": 1.37, "H–Cl, forming": 1.43, "Al–O, forming": 1.78}, "barrier_eV": {"r²SCAN+rVV10": 0.68, "rev-vdW-DF2": 0.69, "optB88-vdW": 0.73, "HSE06-D3(BJ)": 0.77, "ωB97M-V": 0.75, "spread": "0.09 eV (13%)"}, "top_eV": {"r²SCAN+rVV10": -1.2, "rev-vdW-DF2": -0.98, "optB88-vdW": -1.09, "HSE06-D3(BJ)": -1.14, "ωB97M-V": -1.04, "spread": "0.22 eV (18%)"}, "reaction_energy_with_the_by_product_in_the_gas_eV": {"r²SCAN+rVV10": -0.86, "rev-vdW-DF2": -0.7, "optB88-vdW": -0.81, "HSE06-D3(BJ)": -0.85, "ωB97M-V": -0.87, "spread": "0.17 eV (20%)"}, "the_same_with_the_product_settled_to_a_lower_form_which_the_rates_do_not_use_eV": {"r²SCAN+rVV10": -1.38, "rev-vdW-DF2": -1.22, "optB88-vdW": -1.32, "HSE06-D3(BJ)": -1.36, "ωB97M-V": -1.35, "spread": "0.16 eV (12%)"}, "desorption_barrier_of_the_by_product_eV": {"r²SCAN+rVV10": 0.35, "rev-vdW-DF2": 0.29, "optB88-vdW": 0.31, "HSE06-D3(BJ)": 0.31, "ωB97M-V": 0.27, "spread": "0.08 eV (23%)"}, "vibrations": "calculated", "log10_prefactor_per_second_at_250_C": 11.8}, "log10_rate_of_the_fastest_reaction_per_site_per_second": {"r²SCAN+rVV10": [4.1, 4.3, 4.3], "rev-vdW-DF2": [4.2, 4.3, 4.3], "optB88-vdW": [4.0, 4.3, 4.3], "HSE06-D3(BJ)": [3.6, 4.3, 4.3], "ωB97M-V": [3.9, 4.3, 4.3], "spread": [0.6, 0.0, 0.0]}}}, "inhibitor_on_the_clean_surfaces": {"W(110)": {"cell": "1.13 nm², 64 atoms before the gas, 3×3 k-points and 510 eV", "whole_molecule": {"held_by": "1 bond between its N and the face's W", "shortest_distances_Å": {"its N to the face's W": 2.41}, "its_most_stretched_bond": "Si–N, by 6%", "bader_charge_of_the_bound_molecule_e": -0.08, "binding_energy_eV": {"r²SCAN+rVV10": -1.38, "rev-vdW-DF2": -1.11, "optB88-vdW": -1.14, "spread": "0.27 eV (20%)"}, "vibrations": "calculated", "desorption": {"log10_prefactor_per_second_at_250_C": 19.1, "log10_rate_constant_per_second": {"r²SCAN+rVV10": [3.1, 6.2, 8.3], "rev-vdW-DF2": [6.4, 8.8, 10.5], "optB88-vdW": [6.1, 8.6, 10.2], "spread": [3.3, 2.6, 2.2]}}}, "fastest_reaction_by_r²SCAN+rVV10_at_250_C": {"equation": "SiMe₃(NMe₂) → C₅H₁₄NSi* + H*, by C–H scission", "doubts": ["Some of these results are doubtful; see the notes after them."], "sort": "scission of one of its C–H bonds", "lengths_at_its_top_Å": {"C–H, parting": 1.39}, "bader_charge_of_the_gas's_atoms_at_its_end_e": -1.13, "barrier_eV": {"r²SCAN+rVV10": 0.32, "rev-vdW-DF2": 0.34, "optB88-vdW": 0.43, "spread": "0.11 eV (34%)"}, "top_eV": {"r²SCAN+rVV10": -1.06, "rev-vdW-DF2": -0.76, "optB88-vdW": -0.7, "spread": "0.36 eV (34%)"}, "reaction_energy_eV": {"r²SCAN+rVV10": -2.61, "rev-vdW-DF2": -2.16, "optB88-vdW": -2.03, "spread": "0.58 eV (22%)"}, "vibrations": "calculated", "log10_prefactor_per_second_at_250_C": 12.1, "notes_on_the_results": {"doubts": ["Its reaction energy is that of a lower form of the product, to which no way was calculated."]}}, "log10_rate_of_the_fastest_reaction_per_site_per_second": {"r²SCAN+rVV10": [5.4, 5.3, 5.3], "rev-vdW-DF2": [5.4, 5.3, 4.8], "optB88-vdW": [5.4, 5.2, 4.4], "spread": [0.0, 0.1, 0.9]}, "other_reactions": [{"equation": "SiMe₃(NMe₂) → SiMe₃* + NMe₂*", "doubts": ["Some of these results are doubtful; see the notes after them."], "r²SCAN+rVV10": {"reaction_energy_eV": -2.57}, "notes_on_the_results": {"doubts": ["No path was found.", "On its path the molecule comes near its periodic image, so the values include that contact."]}}]}, "SiO₂": {"cell": "1.45 nm², 101 atoms before the gas, 1×1 k-points and 540 eV", "whole_molecule": {"held_by": "1 hydrogen bond between its N and the face's H", "shortest_distances_Å": {"its N to the face's H": 1.61}, "its_most_stretched_bond": "Si–N, by 3%", "bader_charge_of_the_bound_molecule_e": 0.12, "binding_energy_eV": {"r²SCAN+rVV10": -1.08, "rev-vdW-DF2": -1.06, "optB88-vdW": -1.3, "HSE06-D3(BJ)": -1.18, "ωB97M-V": -1.06, "spread": "0.24 eV (22%)"}, "vibrations": "calculated", "desorption": {"log10_prefactor_per_second_at_250_C": 18.4, "log10_rate_constant_per_second": {"r²SCAN+rVV10": [6.5, 8.8, 10.3], "rev-vdW-DF2": [6.8, 9.0, 10.5], "optB88-vdW": [4.0, 6.7, 8.6], "HSE06-D3(BJ)": [5.4, 7.9, 9.6], "ωB97M-V": [6.9, 9.1, 10.6], "spread": [2.9, 2.4, 2.0]}}}, "fastest_reaction_by_r²SCAN+rVV10_at_250_C": {"equation": "O–H* + SiMe₃(NMe₂) → O–SiMe₃* + HNMe₂", "doubts": ["Some of these results are doubtful; see the notes after them."], "sort": "exchange of its NMe₂ with the face's O–H", "lengths_at_its_top_Å": {"O–H, parting": 2.16, "H–N, forming": 1.02, "Si–O, forming": 1.93}, "barrier_eV": {"r²SCAN+rVV10": 0.45, "rev-vdW-DF2": 0.48, "optB88-vdW": 0.43, "HSE06-D3(BJ)": 0.54, "ωB97M-V": 0.38, "spread": "0.16 eV (36%)"}, "top_eV": {"r²SCAN+rVV10": -0.64, "rev-vdW-DF2": -0.59, "optB88-vdW": -0.87, "HSE06-D3(BJ)": -0.64, "ωB97M-V": -0.68, "spread": "0.28 eV (44%)"}, "reaction_energy_with_the_by_product_in_the_gas_eV": {"r²SCAN+rVV10": -0.99, "rev-vdW-DF2": -0.92, "optB88-vdW": -1.02, "HSE06-D3(BJ)": -1.01, "ωB97M-V": -1.0, "spread": "0.10 eV (10%)"}, "desorption_barrier_of_the_by_product_eV": {"r²SCAN+rVV10": 0.51, "rev-vdW-DF2": 0.47, "optB88-vdW": 0.66, "HSE06-D3(BJ)": 0.54, "ωB97M-V": 0.54, "spread": "0.19 eV (37%)"}, "vibrations": "calculated", "log10_prefactor_per_second_at_250_C": 12.1, "notes_on_the_results": {"doubts": ["An approximate top stands in for its transition state, so its rate is rough.", "Its top is a saddle that a separate search of ours found, and wasn't converged again here."]}}, "log10_rate_of_the_fastest_reaction_per_site_per_second": {"r²SCAN+rVV10": [4.4, 3.3, 2.6], "rev-vdW-DF2": [3.8, 2.8, 2.2], "optB88-vdW": [5.2, 5.1, 4.4], "HSE06-D3(BJ)": [4.1, 3.3, 2.6], "ωB97M-V": [4.8, 3.7, 2.9], "spread": [1.4, 2.3, 2.2]}}}, "inhibitor_layers": {"W(110)": {"form": "a layer of SiC₅H₁₄N from SiMe₃(NMe₂), held by C–W and N–W bonds (SiMe₃(NMe₂) → SiC₅H₁₄N* + ½ H₂)", "molecules_in_the_cell": 3, "molecules_per_nm2": 2.0, "height_Å": 5.4, "bonds_to_the_face": {"Si–W": {"for_each_molecule": 0.3, "mean_Å": 3.18}, "C–W": {"for_each_molecule": 2.3, "mean_Å": 2.36}, "N–W": {"for_each_molecule": 1.0, "mean_Å": 2.4}}, "share_of_the_face_hidden_from_above": 0.84, "widest_opening_from_above_Å": 1.4, "widest_opening_with_one_missing_Å": 7.0, "energy_of_adding_the_first_eV": {"r²SCAN+rVV10": -1.63, "rev-vdW-DF2": -1.39, "optB88-vdW": -1.34, "spread": "0.29 eV (18%)"}, "loss_by_heat": {"equation": "C₅H₁₄NSi* → CH₂* + C₄H₁₂NSi*", "doubts": ["Only the scission of one of each molecule's Si–C bonds was searched. Its other bonds may part far sooner.", "Some of these results are doubtful; see the notes after them."], "top_eV": {"r²SCAN+rVV10": 0.15, "rev-vdW-DF2": 0.16, "optB88-vdW": 0.23, "spread": "0.08 eV (53%)"}, "reaction_energy_eV": {"r²SCAN+rVV10": -0.3, "rev-vdW-DF2": -0.24, "optB88-vdW": -0.12, "spread": "0.18 eV (60%)"}, "vibrations": "calculated and estimated", "log10_rate_of_crossing_its_top_per_molecule_per_second": {"r²SCAN+rVV10": [10.7, 11.0, 11.3], "rev-vdW-DF2": [10.5, 10.9, 11.1], "optB88-vdW": [9.7, 10.2, 10.6], "spread": [1.0, 0.8, 0.7]}, "notes_on_the_results": {"doubts": ["By r²SCAN+rVV10 at 250 °C its product mostly falls back, so its rate of crossing is an upper limit on its decomposing by this path.", "In C₅H₁₄NSi* → CH₂* + C₄H₁₂NSi* nothing was followed to the gas. Its products lie where the path ended, which may be far above their lowest places. So the molecule may decompose nearly as fast as it crosses that top."]}}, "loss_by_H₂O": {"equation": "C₅H₁₄NSi* + H₂O → SiMe₃(NMe₂) + OH*", "doubts": ["Some of these results are doubtful; see the notes after them."], "top_eV": {"r²SCAN+rVV10": 0.29, "rev-vdW-DF2": 0.3, "optB88-vdW": 0.22, "spread": "0.08 eV (28%)"}, "reaction_energy_with_the_by_product_in_the_gas_eV": {"r²SCAN+rVV10": 0.43, "rev-vdW-DF2": 0.32, "optB88-vdW": 0.3, "spread": "0.13 eV (30%)"}, "the_same_with_the_product_settled_to_a_lower_form_which_the_rates_do_not_use_eV": {"r²SCAN+rVV10": 0.1, "rev-vdW-DF2": 0.02, "optB88-vdW": 0.02, "spread": "0.08 eV (80%)"}, "vibrations": "calculated", "log10_rate_per_molecule_per_second": {"r²SCAN+rVV10": [-1.4, -0.8, -0.4], "rev-vdW-DF2": [-1.6, -1.0, -0.5], "optB88-vdW": [-0.6, -0.1, 0.2], "spread": [1.0, 0.9, 0.7]}, "notes_on_the_results": {"doubts": ["The layer is crowded, in that its weakest molecule gains 0.3 eV less than a lone one in r²SCAN+rVV10. Any one molecule's loss can relieve that, so a fast loss may only thin the layer."]}}}, "SiO₂": {"form": "a layer of SiC₃H₉ from SiMe₃(NMe₂), held by Si–O bonds, in place of some of the face's H (SiMe₃(NMe₂) + H* → SiC₃H₉* + C₂H₇N)", "molecules_in_the_cell": 4, "molecules_per_nm2": 2.8, "height_Å": 3.1, "bonds_to_the_face": {"Si–O": {"for_each_molecule": 1.0, "mean_Å": 1.67}}, "share_of_the_face_hidden_from_above": 0.79, "widest_opening_from_above_Å": 3.2, "widest_opening_with_one_missing_Å": 5.1, "face's_protons_left_in_the_cell": {"O–H": 2}, "energy_of_adding_the_first_eV": {"r²SCAN+rVV10": -1.06, "rev-vdW-DF2": -0.97, "optB88-vdW": -1.11, "HSE06-D3(BJ)": -1.12, "ωB97M-V": -1.06, "spread": "0.15 eV (14%)"}, "loss_by_heat": {"equation": "C₃H₉OSi* + H* → C₃H₁₀OSi", "doubts": ["Some of these results are doubtful; see the notes after them."], "top_eV": {"r²SCAN+rVV10": 1.49, "rev-vdW-DF2": 1.39, "optB88-vdW": 1.46, "HSE06-D3(BJ)": 1.59, "ωB97M-V": 1.52, "spread": "0.20 eV (13%)"}, "reaction_energy_with_the_by_product_in_the_gas_eV": {"r²SCAN+rVV10": 2.16, "rev-vdW-DF2": 1.95, "optB88-vdW": 2.21, "HSE06-D3(BJ)": 2.31, "ωB97M-V": 2.17, "spread": "0.36 eV (17%)"}, "vibrations": "calculated and estimated", "log10_rate_per_molecule_per_second": {"r²SCAN+rVV10": [-5.6, -1.4, 1.1], "rev-vdW-DF2": [-3.7, -0.4, 1.9], "optB88-vdW": [-6.0, -1.5, 1.2], "HSE06-D3(BJ)": [-7.2, -2.5, 0.2], "ωB97M-V": [-5.7, -1.7, 0.8], "spread": [3.5, 2.1, 1.7]}, "notes_on_the_results": {"doubts": ["Its top has no imaginary vibration among the atoms that were moved, so it's very flat, or needs more of the face to move.", "A path with a saddle 0.28 eV lower was passed over, for its poorer product or its other stages.", "The step C₃H₉OSi* + H* → C₃H₁₀OSi uses up a cell's 2 remaining acidic H, so by itself it can take at most 2 of its 4 molecules, and only thins the layer.", "The layer is crowded, in that its weakest molecule gains 0.4 eV less than a lone one in r²SCAN+rVV10. Any one molecule's loss can relieve that, so a fast loss may only thin the layer."]}}, "loss_by_H₂O": {"equation": "C₃H₉Si* + H₂O → C₃H₁₀OSi + H*", "doubts": ["Some of these results are doubtful; see the notes after them."], "top_eV": {"rev-vdW-DF2": 1.15, "HSE06-D3(BJ)": 1.27, "ωB97M-V": 1.22}, "reaction_energy_with_the_by_product_in_the_gas_eV": {"rev-vdW-DF2": 0.29, "optB88-vdW": 0.51, "HSE06-D3(BJ)": 0.46, "ωB97M-V": 0.45}, "vibrations": "calculated", "log10_rate_per_molecule_per_second": {"rev-vdW-DF2": [-12.5, -9.8], "HSE06-D3(BJ)": [-14.0, -11.0, -9.0], "ωB97M-V": [-13.4, -10.5, -8.6]}, "notes_on_the_results": {"doubts": ["The layer is crowded, in that its weakest molecule gains 0.4 eV less than a lone one in r²SCAN+rVV10. Any one molecule's loss can relieve that, so a fast loss may only thin the layer."]}}}}, "precursor_on_a_full_layer": {"W(110)": {"note": "These take the layer as given, though r²SCAN+rVV10 doesn't show it to stay at 150 or 250 or 350 °C.", "cell": "1.48 nm², with 147 atoms in the slab and its layer, 2×2 k-points and a cutoff of 510 eV", "whole_molecule": {"held_by": "bonding of its Al to an inhibitor's C and bonding of its Cl to the face's W", "shortest_distances_Å": {"its Cl to the face's W": 2.57, "its Al to an inhibitor's C": 1.95}, "height_of_its_Al_above_the_undisturbed_layer's_highest_heavy_atom_Å": -0.8, "bader_charge_of_the_bound_molecule_e": -0.06, "binding_energy_eV": {"r²SCAN+rVV10": -1.4, "rev-vdW-DF2": -1.26, "optB88-vdW": -1.53, "spread": "0.27 eV (19%)"}, "vibrations": "estimated", "desorption": {"log10_prefactor_per_second_at_250_C": 16.7, "log10_rate_constant_per_second": {"r²SCAN+rVV10": [1.2, 4.2, 6.2], "rev-vdW-DF2": [2.8, 5.5, 7.3], "optB88-vdW": [-0.4, 2.9, 5.1], "spread": [3.2, 2.6, 2.2]}}}, "fastest_reaction_by_r²SCAN+rVV10_at_250_C": {"doubts": ["Some of these results are doubtful; see the notes after them."], "sort": "scission of its Al–Cl bond", "barrier_eV": {"r²SCAN+rVV10": 0.72, "rev-vdW-DF2": 0.62, "optB88-vdW": 0.59, "spread": "0.13 eV (18%)"}, "top_eV": {"r²SCAN+rVV10": -0.68, "rev-vdW-DF2": -0.65, "optB88-vdW": -0.94, "spread": "0.29 eV (43%)"}, "reaction_energy_eV": {"r²SCAN+rVV10": -2.43, "rev-vdW-DF2": -2.11, "optB88-vdW": -2.09, "spread": "0.34 eV (14%)"}, "vibrations": "from the clean face and estimated", "log10_prefactor_per_second_at_250_C": 12.7, "notes_on_the_results": {"doubts": ["A constrained structure stands in for its transition state, so its rate is rough.", "Its top is a structure with the whole precursor held where its way in between the inhibitors was hardest in the learned potential. That top, and so the barrier, are those of getting in between the inhibitors, and not of the change in bonds.", "The search moved inhibitors by up to 2.7 Å across the face, and the energies include that. No barrier to those moves was calculated, so the layer may block more than this shows.", "Other bonds changed too, or an inhibitor was pushed up, and the energies include that."]}}, "log10_rate_of_the_fastest_reaction_per_site_per_second": {"r²SCAN+rVV10": [3.4, 4.2, 4.1], "rev-vdW-DF2": [4.2, 4.2, 3.6], "optB88-vdW": [4.3, 4.3, 3.5], "spread": [0.9, 0.1, 0.6]}, "other_reactions": [{"doubts": ["Its top is a structure with a sum of its reacting bonds' lengths held where, in DFT's own scan along that, the force on its spring changed sign.", "Some of these results are doubtful; see the notes after them."], "r²SCAN+rVV10": {"top_eV": 0.29, "reaction_energy_eV": -2.24}, "notes_on_the_results": {"doubts": ["Its top is a constrained structure, and no saddle.", "Its own way in had a hump, which isn't counted, since in the learned potential another pose gets to the face more easily. No path between the two was searched.", "Other bonds changed too, or an inhibitor was pushed up, and the energies include that."]}}]}, "SiO₂": {"note": "These take the layer as given, though r²SCAN+rVV10 doesn't show it to stay at 350 °C.", "cell": "1.45 nm², with 149 atoms in the slab and its layer, 1×1 k-points and a cutoff of 540 eV", "whole_molecule": {"held_by": "bonding of its Al to an inhibitor's C", "shortest_distances_Å": {"its Al to an inhibitor's C": 2.24}, "height_of_its_Al_above_the_undisturbed_layer's_highest_heavy_atom_Å": 0.0, "bader_charge_of_the_bound_molecule_e": -0.02, "binding_energy_eV": {"r²SCAN+rVV10": -0.84, "rev-vdW-DF2": -0.71, "optB88-vdW": -0.89, "HSE06-D3(BJ)": -0.96, "ωB97M-V": -0.87, "spread": "0.25 eV (30%)"}, "vibrations": "estimated", "desorption": {"log10_prefactor_per_second_at_250_C": 17.5, "log10_rate_constant_per_second": {"r²SCAN+rVV10": [7.8, 9.7, 10.9], "rev-vdW-DF2": [9.4, 11.0, 12.0], "optB88-vdW": [7.3, 9.3, 10.6], "HSE06-D3(BJ)": [6.5, 8.6, 10.0], "ωB97M-V": [7.5, 9.5, 10.7], "spread": [2.9, 2.4, 2.0]}}}, "fastest_reaction_by_r²SCAN+rVV10_at_250_C": {"equation": "O–[C₃H₉Si]* + AlCl₃ → O–AlCl₂* + [C₃H₉Si]Cl, where the inhibitor's group is in square brackets", "sort": "an attack across the Si–O bond that anchors the inhibitor", "lengths_at_its_top_Å": {"Si–O, parting": 2.44, "Si–Cl, forming": 2.7, "Al–O, forming": 1.79}, "barrier_eV": {"r²SCAN+rVV10": 1.08, "rev-vdW-DF2": 1.12, "optB88-vdW": 1.07, "HSE06-D3(BJ)": 1.24, "ωB97M-V": 0.98, "spread": "0.26 eV (24%)"}, "top_eV": {"r²SCAN+rVV10": 0.24, "rev-vdW-DF2": 0.42, "optB88-vdW": 0.18, "HSE06-D3(BJ)": 0.28, "ωB97M-V": 0.12, "spread": "0.30 eV (125%)"}, "reaction_energy_with_the_by_product_in_the_gas_eV": {"r²SCAN+rVV10": -0.12, "rev-vdW-DF2": 0.06, "optB88-vdW": 0.14, "HSE06-D3(BJ)": -0.03, "ωB97M-V": -0.12, "spread": "0.26 eV (217%)"}, "desorption_barrier_of_the_by_product_eV": {"r²SCAN+rVV10": 0.34, "rev-vdW-DF2": 0.31, "optB88-vdW": 0.6, "HSE06-D3(BJ)": 0.45, "ωB97M-V": 0.39, "spread": "0.29 eV (85%)"}, "vibrations": "calculated and estimated", "log10_prefactor_per_second_at_250_C": 12.7}, "log10_rate_of_the_fastest_reaction_per_site_per_second": {"r²SCAN+rVV10": [-4.7, -3.9, -3.4], "rev-vdW-DF2": [-6.8, -5.6, -4.9], "optB88-vdW": [-4.0, -3.4, -2.9], "HSE06-D3(BJ)": [-5.2, -4.3, -3.7], "ωB97M-V": [-3.3, -2.8, -2.5], "spread": [3.5, 2.8, 2.4]}, "other_reactions": [{"equation": "O–H* + AlCl₃ → O–AlCl₂* + HCl", "r²SCAN+rVV10": {"top_eV": 0.43, "reaction_energy_with_the_by_product_in_the_gas_eV": -0.47}, "notes_on_the_results": {"doubts": ["In DFT its products didn't keep the equation's bonds while they lay together on the surface, so only their energy apart is given."]}}]}}, "precursor_on_a_layer_with_one_molecule_missing": {"W(110)": {"note": "These take the layer as given, though r²SCAN+rVV10 doesn't show it to stay at 150 or 250 or 350 °C.", "cell": "1.48 nm², with 126 atoms in the slab and its layer, 2×2 k-points and a cutoff of 510 eV", "not_searched": ["No further reaction was searched, since in the learned potential the precursor reacts freely with the face itself."], "whole_molecule": {"held_by": "bonding of its Al to the face's W and bonding of its Cl to the face's W", "shortest_distances_Å": {"its Cl to the face's W": 2.59, "its Al to the face's W": 2.65}, "height_of_its_Al_above_the_undisturbed_layer's_highest_heavy_atom_Å": -2.5, "bader_charge_of_the_bound_molecule_e": -0.43, "binding_energy_eV": {"r²SCAN+rVV10": -3.12, "rev-vdW-DF2": -2.86, "optB88-vdW": -2.9, "spread": "0.26 eV (8%)"}, "vibrations": "estimated", "desorption": {"log10_prefactor_per_second_at_250_C": 16.7, "log10_rate_constant_per_second": {"r²SCAN+rVV10": [-19.3, -12.4, -7.7], "rev-vdW-DF2": [-16.2, -9.9, -5.7], "optB88-vdW": [-16.7, -10.3, -6.0], "spread": [3.1, 2.5, 2.0]}}}, "fastest_reaction_by_r²SCAN+rVV10_at_250_C": {"equation": "AlCl₃ → its products* (Al–Cl parted)", "doubts": ["Some of these results are doubtful; see the notes after them."], "sort": "the reaction of a pose as DFT relaxed it", "reaction_energy_eV": {"r²SCAN+rVV10": -3.15, "rev-vdW-DF2": -2.87, "optB88-vdW": -2.82, "spread": "0.33 eV (10%)"}, "vibrations": "estimated", "notes_on_the_results": {"doubts": ["No barrier was found on the path to its product, so its rate is an upper limit.", "That nothing hinders its way from the gas is the learned potential's finding alone."]}}, "log10_rate_of_the_fastest_reaction_per_site_per_second": {"r²SCAN+rVV10": [4.3, 4.3, 4.3], "rev-vdW-DF2": [4.3, 4.3, 4.3], "optB88-vdW": [4.3, 4.3, 4.3], "spread": [0.0, 0.0, 0.0]}, "other_reactions": [{"equation": "AlCl₃ → AlCl₂* + Cl*", "r²SCAN+rVV10": {"top_eV": -3.01, "reaction_energy_eV": -3.07}, "notes_on_the_results": {"doubts": ["At 250 °C its product mostly falls back."]}}]}, "SiO₂": {"note": "These take the layer as given, though r²SCAN+rVV10 doesn't show it to stay at 350 °C.", "cell": "1.45 nm², with 137 atoms in the slab and its layer, 1×1 k-points and a cutoff of 540 eV", "whole_molecule": {"held_by": "bonding of its Al to the face's O", "shortest_distances_Å": {"its Al to the face's O": 1.88}, "height_of_its_Al_above_the_undisturbed_layer's_highest_heavy_atom_Å": -0.4, "bader_charge_of_the_bound_molecule_e": 0.0, "binding_energy_eV": {"r²SCAN+rVV10": -1.5, "rev-vdW-DF2": -1.29, "optB88-vdW": -1.48, "HSE06-D3(BJ)": -1.53, "ωB97M-V": -1.5, "spread": "0.24 eV (16%)"}, "vibrations": "estimated", "desorption": {"log10_prefactor_per_second_at_250_C": 18.1, "log10_rate_constant_per_second": {"r²SCAN+rVV10": [0.0, 3.5, 5.8], "rev-vdW-DF2": [2.4, 5.5, 7.5], "optB88-vdW": [0.2, 3.6, 5.9], "HSE06-D3(BJ)": [-0.4, 3.1, 5.5], "ωB97M-V": [0.0, 3.5, 5.8], "spread": [2.8, 2.4, 2.0]}}}, "fastest_reaction_by_r²SCAN+rVV10_at_250_C": {"equation": "O–H* + AlCl₃ → O–AlCl₂* + HCl", "sort": "exchange of its Cl with the face's O–H", "lengths_at_its_top_Å": {"O–H, parting": 1.19, "H–Cl, forming": 1.56, "Al–O, forming": 1.84}, "barrier_eV": {"r²SCAN+rVV10": 0.63, "rev-vdW-DF2": 0.66, "optB88-vdW": 0.65, "HSE06-D3(BJ)": 0.72, "ωB97M-V": 0.7, "spread": "0.09 eV (14%)"}, "top_eV": {"r²SCAN+rVV10": -0.87, "rev-vdW-DF2": -0.63, "optB88-vdW": -0.83, "HSE06-D3(BJ)": -0.81, "ωB97M-V": -0.8, "spread": "0.24 eV (28%)"}, "reaction_energy_with_the_by_product_in_the_gas_eV": {"r²SCAN+rVV10": -0.97, "rev-vdW-DF2": -0.78, "optB88-vdW": -0.95, "HSE06-D3(BJ)": -0.95, "ωB97M-V": -1.02, "spread": "0.24 eV (25%)"}, "desorption_barrier_of_the_by_product_eV": {"r²SCAN+rVV10": 0.38, "rev-vdW-DF2": 0.36, "optB88-vdW": 0.44, "HSE06-D3(BJ)": 0.39, "ωB97M-V": 0.34, "spread": "0.10 eV (26%)"}, "vibrations": "calculated and from the clean face and estimated", "log10_prefactor_per_second_at_250_C": 13.1}, "log10_rate_of_the_fastest_reaction_per_site_per_second": {"r²SCAN+rVV10": [4.3, 4.3, 4.3], "rev-vdW-DF2": [4.3, 4.3, 4.1], "optB88-vdW": [4.3, 4.3, 4.3], "HSE06-D3(BJ)": [4.1, 4.3, 4.3], "ωB97M-V": [4.2, 4.3, 4.3], "spread": [0.2, 0.0, 0.2]}, "other_reactions": [{"equation": "O–[C₃H₉Si]* + AlCl₃ → O–AlCl₂* + [C₃H₉Si]Cl, where the inhibitor's group is in square brackets", "r²SCAN+rVV10": {"top_eV": 0.05, "reaction_energy_with_the_by_product_in_the_gas_eV": -0.64}}]}}, "comparison": {"about": "These are calculated steps on ideal slabs, and no forecast of whether or where a film grows, even where the methods agree. A rule that we built on such steps called 22 of 50 published cases of selective deposition rightly (44%), where always saying “no selectivity” gets 25. What follows comes from the same states as the rates above. The precursor's uptake is how often an empty site gains it for at least a second. Where the bound molecule stays that long, every collision is assumed to count, less any that a calculated saddle before that state turns back. Otherwise it's the collisions times the chance of its likeliest reaction that leaves its central atom there. It has a range where a product can fall back or carry that atom off, or where the whole molecule, if it ignored its neighbours, would fill most sites but leaves within a second, as the further step that uses that state up takes a second or no time. Where r²SCAN+rVV10 has a by-product leave within that second, its calculated exit is the further step, and gives no range. By our own criterion the inhibitor stays where a lone molecule takes the layer's form within 100 s at 100 Pa, and then can't return to the gas within a second. A form that loses an H to a metal, or an acidic one to a bare metallic nitride's N or a metal's adsorbed O (whose hop to the metal is assumed), stays instead unless it's over 0.2 eV uphill in free energy, with that H adsorbed or gone as H₂ at 0.1 Pa, and always where we lack the H's energy. The layer is then taken to be complete, unless heat removes one of its molecules, or takes one over the top of a scission on a metal (other than a β hydrogen's), within a second, which may only thin it, and the precursor then has no rate. Nor has it where a form that wouldn't last crosses such a top, or loses one of two fragments other than H, sooner than it returns to the gas. Otherwise, where no form stays the surface is taken to be clean, though a few molecules may still break there, and where only another form does, whose layer wasn't calculated, the precursor has no rate. A layer is full by our own cut-off on what a further molecule gains, and a missing molecule's site is as it was before the inhibitor came. Further bonds, cross-links and reactions of a molecule's leftover ligands are left out, and only a few sorts of loss were searched. A form that has given off a by-product is assumed not to return, though on a hydroxylated oxide it might, by taking a neighbouring OH's proton.", "the_inhibitor's_fate": {"W(110)": {"note": "These leave out a possible way of decomposing, which wasn't searched.", "r²SCAN+rVV10": ["thins or decomposes", "thins or decomposes", "thins or decomposes"], "rev-vdW-DF2": ["thins or decomposes", "thins or decomposes", "thins or decomposes"], "optB88-vdW": ["thins or decomposes", "thins or decomposes", "thins or decomposes"]}, "SiO₂": {"r²SCAN+rVV10": ["stays", "stays", "is thinned by heat"], "rev-vdW-DF2": ["stays", "stays", "is thinned by heat"], "optB88-vdW": ["stays", "stays", "is thinned by heat"], "HSE06-D3(BJ)": ["stays", "stays", "is thinned by heat"], "ωB97M-V": ["stays", "stays", "is thinned by heat"]}}, "log10_of_the_precursor's_uptake_on_W(110)_over_that_on_SiO₂": {"without the inhibitor": {"r²SCAN+rVV10": [0.0, 0.0, 0.0], "rev-vdW-DF2": [0.0, 0.0, 0.0], "optB88-vdW": [0.0, 0.0, 0.0], "spread": [0.0, 0.0, 0.0]}}, "at_250_C": {"the inhibitor": "By r²SCAN+rVV10, on W(110) the inhibitor thins or decomposes, and on SiO₂ it stays. On W(110) heat breaks up a better-held molecule of the layer in very roughly 10^-11 s (C₅H₁₄NSi* → CH₂* + C₄H₁₂NSi*, -0.3 eV), though its fragments may rejoin. What that leaves can differ from the calculated gap. On W(110) H₂O removes a better-held molecule of the layer in about 10^1 s (C₅H₁₄NSi* + H₂O → SiMe₃(NMe₂) + OH*, +0.4 eV), which may only thin it, as it's crowded. What that leaves can differ from the calculated gap. On SiO₂ the inhibitor's own barrier is rough, as its top is no saddle. On SiO₂ heat removes a better-held molecule of the layer in very roughly 10^1 s (C₃H₉OSi* + H* → C₃H₁₀OSi, +2.2 eV), but that uses up the acidic H, and so only thins it. What that leaves can differ from the calculated gap. On SiO₂ one more molecule would still lower the free energy, by about 0.5 eV. On SiO₂ our full layer is denser than most measured trimethylsilyl layers on silica, so a real one may block far less.", "without the inhibitor": "By r²SCAN+rVV10, on W(110) the precursor binds by 2.7 eV and stays, and is assumed to be taken up at every collision, which is an upper limit, as any barrier on its way in is left out. On SiO₂ the precursor binds by 1.9 eV and stays, and is assumed to be taken up at every collision, which is an upper limit, as any barrier on its way in is left out. Its calculated uptake is within tenfold on the two by all 3 methods. It's over 1 s⁻¹ on both by all 3 methods."}}, "run_times": {"about": "Measured hours of all the calculations that this pair draws on, most of which other records share. A card is a GPU.", "programs": ["dft", "dft", "PET-MAD-S 1.6.0", "simple-dftd3 1.7"], "r²SCAN+rVV10": {"core_hours": 1315.97}, "rev-vdW-DF2": {"core_hours": 112.27}, "optB88-vdW": {"core_hours": 112.89}, "HSE06-D3(BJ)": {"core_hours": 39.8, "card_hours": 0.13}, "ωB97M-V": {"core_hours": 142.84, "card_hours": 0.23}, "searches, and other runs": {"core_hours": 407.48, "card_hours": 0.2}}}